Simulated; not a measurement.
{"reaction": "[In(C₂O₄)₂(H₂O)₂]⁻ + C₂O₄²⁻ ⇌ [In(C₂O₄)₃]³⁻ + 2 H₂O", "what": "Binding of C₂O₄²⁻, to give In(III) with 3 × oxalate, at a net charge of −3", "ligand": {"name": "oxalate", "as_a_neutral_molecule": "C₂H₂O₄", "SMILES_without_its_movable_protons,_and_with_its_donors_numbered": "[O-:1]C(=[O:2])C([O-:3])=[O:4]"}, "about": "An equilibrium in water at 25 °C and infinite dilution, of the sort that decides what wet etches, cleans and polishes dissolve and keep in solution. A complex here has one central atom, and is given in its lowest form found, with whatever number of bound waters that has. Ions and ligands are crossed to fill series, so many of these species would really precipitate, polymerise or react further, or form too slowly to be seen, and none of that is considered.", "series": ["Binding of C₂O₄²⁻, to give M(III) with 3 × oxalate, at a net charge of −3", "Binding of L, with a charge of −2, to give In(III) with 3 × L, at a net charge of −3", "Binding of C₂O₄²⁻, to give In(III) with n × oxalate, at a net charge of +3 − 2n"], "method": {"solvent": "There are two models of the water, both inside a continuum. The fuller one gives each solute 12 explicit outer waters, beyond any that are bound to its centre. The other has no outer waters. The continuum has no hydrogen bonds, and hydrates small or highly charged ions too weakly, so without outer waters a reaction that neutralises charge is often too favourable by many powers of ten.", "structures": "The learned potential OrbMol-v2, with a cheap continuum and corrections from DFT, searched the number of bound waters, the donors, the protons' places, the shape and the conformation. The lowest forms were then relaxed in B3LYP-D4 by PySCF, in C-PCM water with SMD's radii, with def2-SVP on H to F, def2-TZVP on heavier atoms (less the main groups' f functions), and diffuse functions on N, chalcogens and halogens. They were ranked by their free energy in ωB97M-V, the main method, less 8 kJ/mol for each bound water, which is our estimate of its gain from outer waters. The lowest was given outer waters, as were any close second and any likely form with one or two more bound waters, which may last only among outer ones. The lowest of those was then taken, by that method and the potential's vibrations, or by DFT's own where those were in doubt. It's used in every method. The model with no outer waters uses the form from which that cluster was begun, which needn't be its own lowest. Except under its clusters, a species is described below as it is with no outer waters.", "outer_waters": "The learned potential searched about 250 arrangements of the outer waters on that form, and B3LYP-D4 relaxed the whole of the likeliest cluster in which the solute keeps its protons and ligands. Its vibrations are from one-sided differences of DFT's forces, less the potential's estimate of their anharmonic error. A solute X has the chemical potential of X(H₂O)₁₂, less that of (H₂O)₁₂ at a twelfth of the liquid's concentration. One minimum so stands for the liquid's many arrangements. Bound waters may come off as it relaxes, which leaves more than 12 outer ones, and those further ones are subtracted at water's own chemical potential. The solute's conformation isn't searched again among the waters, so it may keep an inner hydrogen bond that they would really open. A free ligand, or an ion with only water's ligands, usually has the mean of two or three independent searches. Any CCSD(T) value with outer waters is ωB97M-V's, plus what CCSD(T) changes in the reaction without them, in which each proton is for this counted as H₃O⁺ less H₂O. There is none if a species has another form among the waters.", "free_energies": "All methods share the terms for nuclear motion: a rigid rotor with B3LYP-D4's unscaled harmonic vibrations, from differences of its forces, with Grimme's free-rotor entropy for modes under about 100 cm⁻¹. Small imaginary wavenumbers, which waters' nearly free turns often give, count as real. The terms include the spin's multiplicity and the symmetry number, which for a complex and its clusters is that of its donors on the nearest ideal polyhedron, halved if it's chiral and its ligand isn't. A linear complex has the whole molecule's, if that is larger. Other forms, conformers and orbital degeneracy aren't counted. Solutes are at 1 mol/L, and water is the pure liquid.", "energies": "Final energies are single points by PySCF, in the def2-TZVPD basis with density fitting, in SMD's continuum of water at 25 °C, with SMD18's radii for Br and I and at least 2 Å for each metal. Elements past Kr have def2's scalar-relativistic core potentials, and there is no other relativity, no spin–orbit coupling and no counterpoise correction. The second continuum is C-PCM, with 1.2 times the van der Waals radii (1.32 Å for H, and at least 2.4 Å for metals) and no surface tensions. The values in a vacuum are on the same structures. There most ions with two or more negative charges don't bind their last electrons, which only the basis holds in.", "water": "With outer waters, a water molecule's chemical potential is the step from (H₂O)₁₂ to (H₂O)₁₃, by the means of about 16 searches of each. Without them, it's that of one molecule in the continuum, at 55.34 mol/L.", "properties": "Charges, spins and Wiberg's bond orders are of ωB97M-V's orbitals in SMD, in intrinsic atomic orbitals that are built on the free atoms' Hartree–Fock orbitals. The frontier levels are that calculation's too, where the lowest empty one is often a diffuse state, and the dipole is about the centre of mass.", "tests": "Of 464 species that were searched again with twice the starts, 13 came out over 14 kJ/mol lower with outer waters, which is 2.5 powers of ten in a constant, and 13 as much higher. The largest fall was 25 kJ/mol. Of 925 searches of outer waters on ions that had several, 1 ended over 25 kJ/mol above their middle one, or the lower of two. Such a stray is left out, but wouldn't be noticed in a complex with a ligand, which nearly always has only one. In 189 reactions with no outer waters, ωB97M-V/def2-QZVPPD was 2.9 kJ/mol from the main method on average (4.2% of their free energies' mean size). In 189 reactions with no outer waters, ωB97M-V by Psi4 was 0.9 kJ/mol from the main method on average (1.3% of their free energies' mean size).", "runs": "The runs below include those on rival forms, whose warnings needn't apply to the forms that are used."}, "results": [{"model": "with 12 outer waters", "equation": "[In(C₂O₄)₂(H₂O)₂]⁻ + C₂O₄²⁻ ⇌ [In(C₂O₄)₃]³⁻ + 2 H₂O", "known_error": "Against 553 binding constants that were measured, or follow from measured constants, ωB97M-V's values with 12 outer waters were 2.5 powers of ten off on average (50% of their mean size), with a mean error of +1.8. The other methods' average misses were: PBE0-D3(BJ) 3.3, r²SCAN-D4 2.9, CCSD(T) 2.5 (on 131). Between like-charged cases that differ only in the ion or the ligand, the 2741 changes were off by 67% of their measured mean size, and 92% of the 1754 of a power of ten or more had the right sign. Within one oxidation state, the 2708 changes were off by 67% of their measured mean size, and 92% of the 1736 of a power of ten or more had the right sign. The check of ωB97M-V, whose marks were 2 powers of ten, 50% and 85%, was missed. For the 172 with a ligand that we class, like this one, as binding by two donors, the mean error was +2.3, with a standard deviation of 1.8. For the 3 with this case's charges, the mean error was +1.6. For the 17 with this ion, the mean error was +0.4, with a standard deviation of 2.4. For the 9 with this ligand, the mean error was +1.9, with a standard deviation of 1.5.", "scatter": "Independent searches of one solute's outer waters scatter by about 6 kJ/mol, which here is a standard deviation of about 1.5 in the value.", "log₁₀ K of binding": {"ωB97M-V": 2.5, "PBE0-D3(BJ)": 1.9, "r²SCAN-D4": 0.9}, "agreement": "The 3 methods agree in sign, and span 1.6, or 64% of ωB97M-V's value. They share the structures and the model of the water, whose errors aren't in that spread."}, {"model": "with no outer waters", "equation": "[In(C₂O₄)₂(H₂O)₂]⁻ + C₂O₄²⁻ ⇌ [In(C₂O₄)₃]³⁻ + 2 H₂O", "known_error": "Against 553 binding constants that were measured, or follow from measured constants, ωB97M-V's values with no outer waters were 9.3 powers of ten off on average (185% of their mean size), with a mean error of +9.3. The other methods' average misses were: PBE0-D3(BJ) 10.0, r²SCAN-D4 10.1, LC-ωPBE-D3(BJ) 10.4, CCSD(T) 9.1 (on 188). Between like-charged cases that differ only in the ion or the ligand, the 2741 changes were off by 121% of their measured mean size, and 93% of the 1754 of a power of ten or more had the right sign. Within one oxidation state, the 2708 changes were off by 120% of their measured mean size, and 93% of the 1736 of a power of ten or more had the right sign. The check of ωB97M-V, whose marks were 2 powers of ten, 50% and 85%, was missed. For the 172 with a ligand that we class, like this one, as binding by two donors, the mean error was +9.8, with a standard deviation of 4.6. For the 3 with this case's charges, the mean error was +9.1. For the 17 with this ion, the mean error was +11.2, with a standard deviation of 5.1. For the 9 with this ligand, the mean error was +8.8, with a standard deviation of 1.9.", "log₁₀ K of binding": {"ωB97M-V": 13.4, "PBE0-D3(BJ)": 12.8, "r²SCAN-D4": 13.0, "LC-ωPBE-D3(BJ)": 13.5}, "agreement": "The 4 methods agree in sign, and span 0.7, or 5% of ωB97M-V's value. They share the structures and the model of the water, whose errors aren't in that spread.", "in_another_continuum": {"ωB97M-V in C-PCM": 20.5}}], "free_energy's_parts_kJ_per_mol": {"ωB97M-V energy in a vacuum": -17.2, "ωB97M-V SMD solvation": -54.0, "B3LYP-D4 nuclear motion, with spin and symmetry": -5.3, "total with no outer waters": -76.5, "ωB97M-V change to the model with outer waters": 62.2, "total with 12 outer waters": -14.3}, "species": [{"species": "[In(C₂O₄)₂(H₂O)₂]⁻", "spin": "singlet", "coordination_number": 6, "shape": "distorted octahedral", "opposite_each_other": ["H₂O and carboxyl O of C₂O₄", "H₂O and carboxyl O of C₂O₄", "carboxyl O of C₂O₄ and carboxyl O of C₂O₄"], "bonds_to_the_centre": [{"donor": "carboxyl O of C₂O₄", "B3LYP-D4_lengths_Å": [2.154, 2.154, 2.168, 2.169], "ωB97M-V_bond_orders": [0.37, 0.36, 0.36, 0.36]}, {"donor": "H₂O", "B3LYP-D4_lengths_Å": [2.245, 2.249], "ωB97M-V_bond_orders": [0.28, 0.28]}], "ωB97M-V_charges_e": {"In": 1.63, "C₂O₄, on average": -1.49, "H₂O, on average": 0.17}, "most_positive_proton": {"on": "O", "ωB97M-V_charge_e": 0.442, "B3LYP-D4_bond_length_Å": 0.973}, "ωB97M-V_levels_eV": {"highest filled": -9.998, "lowest empty": 0.335}, "ωB97M-V_dipole_D": 22.68, "ωB97M-V_SMD_solvation_energy_kJ_per_mol": -446.1, "B3LYP-D4_zero_point_energy_kJ_per_mol": 266.1, "symmetry_number": 1.0, "searched": {"relaxations by the learned potential": 924, "constitutions ranked by DFT": 90, "forms that DFT began to relax": 15}, "other_forms": [{"form": "[In(C₂O₄)₂(H₂O)₃]⁻", "spin": "singlet", "shape": "pentagonal bipyramidal", "donors": {"carboxyl O of C₂O₄": 4, "H₂O": 3}, "free_energy_above_it_with_no_outer_waters_kJ_per_mol": {"ωB97M-V": 11.0, "PBE0-D3(BJ)": 18.5, "r²SCAN-D4": 9.4, "LC-ωPBE-D3(BJ)": 19.6}}], "forms_compared_with_outer_waters": {"about": "Each is from its own search, and as DFT left it. Their free energies are by ωB97M-V and the learned potential's vibrations, and are unsure by about 10 kJ/mol. ", "forms": [{"form": "[In(C₂O₄)₂(H₂O)₂]⁻", "spin": "singlet", "shape": "octahedral", "donors": {"carboxyl O of C₂O₄": 4, "H₂O": 2}, "free_energy_kJ_per_mol": 0}, {"form": "[In(C₂O₄)₂(H₂O)₃]⁻", "spin": "singlet", "shape": "pentagonal bipyramidal", "donors": {"carboxyl O of C₂O₄": 4, "H₂O": 3}, "free_energy_kJ_per_mol": 1}]}, "its_clusters_with_outer_waters": [{"hydrogen_bonds_given_to_the_outer_waters": 4, "hydrogen_bonds_taken_from_them": 8, "ωB97M-V_charge_on_them_e": -0.11, "B3LYP-D4_bonds_to_the_centre_Å": {"carboxyl O of C₂O₄": [2.164, 2.18, 2.196, 2.203], "H₂O": [2.19, 2.195]}, "ωB97M-V_chemical_potential_less_that_with_no_outer_waters_kJ_per_mol": -22.7}]}, {"species": "C₂O₄²⁻", "spin": "singlet", "ωB97M-V_most_negative_donor's_charge_e": -0.78, "ωB97M-V_levels_eV": {"highest filled": -8.676, "lowest empty": 1.176}, "ωB97M-V_dipole_D": 0.0, "ωB97M-V_SMD_solvation_energy_kJ_per_mol": -932.7, "B3LYP-D4_zero_point_energy_kJ_per_mol": 61.3, "symmetry_number": 4, "searched": {"relaxations by the learned potential": 176, "constitutions ranked by DFT": 1, "forms that DFT began to relax": 2}, "its_clusters_with_outer_waters": [{"hydrogen_bonds_given_to_the_outer_waters": 0, "hydrogen_bonds_taken_from_them": 8, "ωB97M-V_charge_on_them_e": -0.58, "ωB97M-V_chemical_potential_less_that_with_no_outer_waters_kJ_per_mol": -24.8}, {"hydrogen_bonds_given_to_the_outer_waters": 0, "hydrogen_bonds_taken_from_them": 8, "ωB97M-V_charge_on_them_e": -0.53, "ωB97M-V_chemical_potential_less_that_with_no_outer_waters_kJ_per_mol": -19.6}, {"hydrogen_bonds_given_to_the_outer_waters": 0, "hydrogen_bonds_taken_from_them": 8, "ωB97M-V_charge_on_them_e": -0.59, "ωB97M-V_chemical_potential_less_that_with_no_outer_waters_kJ_per_mol": -25.5}]}, {"species": "[In(C₂O₄)₃]³⁻", "spin": "singlet", "coordination_number": 6, "shape": "distorted octahedral", "bonds_to_the_centre": [{"donor": "carboxyl O of C₂O₄", "B3LYP-D4_lengths_Å": [2.182, 2.182, 2.182, 2.182, 2.183, 2.183], "ωB97M-V_bond_orders": [0.34, 0.34, 0.34, 0.34, 0.34, 0.34]}], "ωB97M-V_charges_e": {"In": 1.57, "C₂O₄, on average": -1.52}, "ωB97M-V_levels_eV": {"highest filled": -9.822, "lowest empty": 0.699}, "ωB97M-V_dipole_D": 0.14, "ωB97M-V_SMD_solvation_energy_kJ_per_mol": -1371.1, "B3LYP-D4_zero_point_energy_kJ_per_mol": 204.1, "symmetry_number": 3.0, "searched": {"relaxations by the learned potential": 396, "constitutions ranked by DFT": 32, "forms that DFT began to relax": 9}, "other_forms": [{"form": "[In(C₂O₄)₃(H₂O)]³⁻", "spin": "singlet", "shape": "capped trigonal prismatic", "donors": {"carboxyl O of C₂O₄": 6, "H₂O": 1}, "free_energy_above_it_with_no_outer_waters_kJ_per_mol": {"ωB97M-V": 20.3, "PBE0-D3(BJ)": 26.9, "r²SCAN-D4": 18.4, "LC-ωPBE-D3(BJ)": 28.4}}], "B3LYP-D4_harmonic_wavenumbers_cm⁻¹": "25 30 38 40 43 46 106 108 115 122 152 153 204 220 222 259 259 286 356 357 358 493 494 495 523 524 524 578 578 582 781 781 783 854 855 855 897 897 898 1306 1307 1319 1407 1407 1424 1673 1673 1676 1677 1677 1689", "B3LYP-D4_atoms_Å": "In 0.000 0.000 0.000; O -2.135 -0.325 -0.310; C -2.494 -0.588 -1.514; O -3.654 -0.787 -1.881; C -1.336 -0.652 -2.579; O -0.153 -0.421 -2.136; O -1.615 -0.915 -3.750; O 0.315 -2.017 0.771; C 1.538 -2.395 0.871; O 1.908 -3.495 1.286; C 2.622 -1.346 0.420; O 2.172 -0.222 -0.006; O 3.814 -1.650 0.496; O 0.100 2.156 -0.315; C -0.028 2.884 0.735; O 0.005 4.116 0.752; C -0.245 2.109 2.088; O -0.276 0.828 2.001; O -0.370 2.752 3.132", "forms_compared_with_outer_waters": {"about": "Each is from its own search, and as DFT left it. Their free energies are by ωB97M-V and the learned potential's vibrations, and are unsure by about 10 kJ/mol. ", "forms": [{"form": "[In(C₂O₄)₃]³⁻", "spin": "singlet", "shape": "octahedral", "donors": {"carboxyl O of C₂O₄": 6}, "free_energy_kJ_per_mol": 0}, {"form": "[In(C₂O₄)₃(H₂O)]³⁻", "spin": "singlet", "shape": "capped trigonal prismatic", "donors": {"carboxyl O of C₂O₄": 6, "H₂O": 1}, "free_energy_kJ_per_mol": 2}]}, "its_clusters_with_outer_waters": [{"hydrogen_bonds_given_to_the_outer_waters": 0, "hydrogen_bonds_taken_from_them": 10, "ωB97M-V_charge_on_them_e": -0.61, "B3LYP-D4_bonds_to_the_centre_Å": {"carboxyl O of C₂O₄": [2.175, 2.178, 2.181, 2.183, 2.186, 2.189]}, "ωB97M-V_chemical_potential_less_that_with_no_outer_waters_kJ_per_mol": -1.9}], "the_first_cluster's_B3LYP-D4_atoms_Å": "In 0.000 0.000 0.000; O -2.079 -0.278 -0.606; C -2.289 -0.428 -1.861; O -3.396 -0.519 -2.396; C -1.003 -0.494 -2.756; O 0.112 -0.331 -2.158; O -1.131 -0.693 -3.972; O 0.255 -2.035 0.726; C 1.455 -2.374 1.016; O 1.794 -3.461 1.492; C 2.559 -1.300 0.722; O 2.156 -0.173 0.283; O 3.747 -1.596 0.920; O 0.047 2.180 -0.193; C -0.272 2.834 0.854; O -0.331 4.070 0.924; C -0.599 1.983 2.129; O -0.600 0.716 1.968; O -0.821 2.563 3.198; O -3.343 -0.962 -5.642; H -2.612 -0.864 -4.992; H -2.895 -1.085 -6.492; O 3.779 -5.860 -0.910; H 4.228 -6.705 -0.762; H 4.224 -5.225 -0.294; O -0.908 5.860 2.962; H -0.726 5.145 2.313; H -1.127 5.391 3.781; O 1.168 -5.855 0.121; H 2.066 -5.921 -0.275; H 1.226 -5.042 0.662; O 5.689 0.342 0.486; H 4.994 -0.340 0.636; H 6.518 -0.102 0.717; O -5.679 0.288 -1.032; H -4.890 -0.033 -1.529; H -6.111 0.914 -1.633; O 0.288 5.528 -1.362; H 0.068 5.010 -0.554; H 0.199 6.453 -1.089; O 1.833 -0.585 3.796; H 2.409 -1.030 4.433; H 1.178 -0.099 4.347; O 4.946 -4.083 0.836; H 5.843 -3.835 0.564; H 4.458 -3.228 0.898; O -3.878 1.386 0.857; H -4.636 1.128 0.291; H -3.153 0.855 0.474; O 1.150 -0.765 -5.562; H 0.347 -0.739 -4.991; H 0.805 -0.865 -6.461; O -0.104 0.829 5.241; H 0.266 1.373 5.952; H -0.428 1.475 4.569"}], "run_times": ["a search by a learned potential (OrbMol-v2, with a cheap continuum), with single points by B3LYP-D4 in C-PCM water in PySCF (25 atoms): 455 s on 16 vCPUs (AMD EPYC).", "relaxation of the likeliest forms by B3LYP-D4 in C-PCM water, in PySCF (22 atoms): 1,121 s on 8 vCPUs (Intel Xeon).", "a search by a learned potential (OrbMol-v2, with a cheap continuum), with single points and forces by B3LYP-D4 in C-PCM water in PySCF, 3 runs (25 to 31 atoms): 693 to 1,489 s each on 16 vCPUs (AMD EPYC, Intel Xeon).", "relaxation of the likeliest forms by B3LYP-D4 in C-PCM water, in PySCF, 3 runs (25 atoms): 199 to 1,320 s each on 16 vCPUs (AMD EPYC, Intel Xeon).", "a search by a learned potential (OrbMol-v2, with a cheap continuum), with single points by B3LYP-D4 in C-PCM water in PySCF, 2 runs (3 to 6 atoms): 18 to 52 s each on 8 vCPUs (AMD EPYC).", "relaxation of the likeliest forms by B3LYP-D4 in C-PCM water, in PySCF, 2 runs (3 to 6 atoms): 17 to 27 s each on 4 vCPUs (AMD EPYC).", "vibrations by B3LYP-D4 in C-PCM water, in PySCF, 2 runs (3 to 6 atoms): 5 to 36 s each on 4 vCPUs (AMD EPYC).", "def2-TZVPD single points in PySCF, in four functionals in SMD water, and in ωB97M-V also in C-PCM and a vacuum, 2 runs (3 to 6 atoms): 11 to 90 s each on 4 vCPUs (AMD EPYC).", "def2-TZVPD single points in PySCF, in four functionals in SMD water, and in ωB97M-V also in C-PCM and a vacuum, 11 runs (19 to 25 atoms): 417 to 1,329 s each on 8 vCPUs (AMD EPYC, Intel Xeon).", "vibrations by B3LYP-D4 in C-PCM water, in PySCF, 4 runs (19 to 22 atoms): 670 to 1,307 s each on 16 vCPUs (AMD EPYC).", "a search of outer waters by a learned potential (OrbMol-v2, with a cheap continuum), 7 runs (42 to 58 atoms): 415 to 1,540 s each on 32 vCPUs (AMD EPYC, Intel Xeon).", "relaxation with outer waters by B3LYP-D4 in C-PCM water, in PySCF, 4 runs (42 to 55 atoms): 591 to 2,362 s each on 16 vCPUs (AMD EPYC, Intel Xeon).", "def2-TZVPD single points in PySCF, in three functionals in SMD water, 3 runs (55 to 58 atoms): 1,073 to 1,253 s each on 32 vCPUs (AMD EPYC).", "relaxation with outer waters by B3LYP-D4 in C-PCM water, in PySCF, 3 runs (55 to 58 atoms): 1,138 to 1,529 s each on 32 vCPUs (AMD EPYC, Intel Xeon).", "vibrations with outer waters by B3LYP-D4 in C-PCM water, in PySCF, 9 runs (42 to 55 atoms): 1,340 to 3,769 s each on 32 vCPUs (AMD EPYC, Intel Xeon).", "def2-TZVPD single points in PySCF, in three functionals in SMD water, 3 runs (42 atoms): 539 to 714 s each on 16 vCPUs (AMD EPYC).", "def2-TZVPD single points in PySCF, in three functionals in SMD water (58 atoms): 1,244 s on 60 vCPUs (AMD EPYC)."]}